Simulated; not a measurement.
{"formula": "CeTe3", "space_group": "Cmcm", "property": "sound speeds, the Debye temperature, and rough estimates of the thermal conductivity", "method": {"name": "Christoffel's equation for sound, starting from the crystal as relaxed in revPBE", "program": "dft", "in_general": "The elastic constants, from strained cells in the ground state's own method, give the speeds and the Debye temperature. Cahill's model gives the conductivity of a glass, and Slack's formula a rough one for the crystal, with no scattering calculated and the anharmonicity guessed from Poisson's ratio. In our test on 51 measured crystals, with r²SCAN's elastic constants, Slack's was typically off by a factor of 2.6, either way. The ground state's own program gives the stresses. Our own scripts fit the elastic constants to them, and apply the published formulas.", "caveats": ["The ground state's runs didn't search the filling of the open d or f shell, so a state of lower energy, perhaps with a gap, may have been missed."]}, "caution": "Some of these results are doubtful; see the notes after them.", "structure": {"cell": {"a": 4.432, "b": 32.006, "c": 4.479}, "sites": [["Ce", "4c", 0, 0.1834, 0.25], ["Te", "4c", 0, 0.2873, 0.25], ["Te", "4c", 0, 0.6059, 0.25], ["Te", "4c", 0, 0.8939, 0.25]], "relaxed_in": "revPBE", "starting_structure": "a calculated one from the Materials Project"}, "values": {"longitudinal_sound_speed_of_a_polycrystal_in_km/s": null, "shear_sound_speed_of_a_polycrystal_in_km/s": null, "Debye_mean_of_the_sound_speeds_in_km/s": null, "highest_sound_speed_in_any_direction_in_km/s": null, "lowest_sound_speed_in_any_direction_in_km/s": null, "acoustic_impedance_of_a_polycrystal_in_MRayl": null, "Debye_temperature_from_the_elastic_constants_in_K": null, "least_lattice_thermal_conductivity_at_300_K_by_Cahill's_model_in_W/(m_K)": null, "lattice_thermal_conductivity_at_300_K_by_Slack's_formula_in_W/(m_K)": null}, "notes_on_the_results": {"notes": ["Sound, from the elastic constants by the DFT code's revPBE: there are no speeds to give.", "Elastic constants in GPa (atoms relaxed under strains of about 2%, x along a and y in the plane of a and b): C₁₁ = 66.5, C₁₂ = 0.2, C₁₃ = 37.3, C₂₂ = 0.4, C₂₃ = 0.0, C₃₃ = 67.1, C₄₄ = 0.1, C₅₅ = 35.1, C₆₆ = −0.1.", "No moduli are given, since the strain ε₆ costs too little to tell whether the crystal is mechanically stable.", "A strain moves atoms by up to 0.15 Å, so a constant may depend on the strain's size."], "on_the_method": {"caveats": ["Its layers, chains or molecules are all but unbound in this functional, so its volume probably depends on where the relaxation stopped."]}}, "run_times": {"this_calculation": ["revPBE relaxation in a fixed cell for the elastic constants, 7 runs (8 atoms, 13×13×13 k-mesh, spin-polarised): from 8.3 min (3 steps) to 50 min (4 steps) on 16 vCPUs, summing to 3.5 h.", "revPBE single point for the elastic constants (8 atoms, 13×13×13 k-mesh, spin-polarised): 8.2 min on 16 vCPUs (Intel Xeon).", "Together these used 58 vCPU-hours."]}}